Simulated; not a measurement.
{"material": "amorphous SiO₂/largely crystalline HfO₂ with an oxide layer of Po", "family": "dipole layers between amorphous silica and largely crystalline hafnia", "design": {"dopant": "Po", "codopant": null, "share": 50}, "added_cations_1e14_per_cm2": {"Po": 7.26}, "method": "Learned potentials made this structure. NEP89 quenched the two films, and PET-MAD relaxed them, and then, with every mass set to 25 u, melted the middle of the stack at 5000 K, held it at 3200 K for 4.5 ps, cooled it to 1400 K in 9 ps and then to 100 K, and relaxed it. r²SCAN at 500 eV (PAW, Γ point, dipole correction) then relaxed it for up to 12 steps, towards 0.12 eV/Å. Atoms tagged 0 stayed where the potentials put them, and those tagged 2 moved as one body. The undoped stacks' and crystalline oxides' values were calculated beforehand in the DFT code, with the same PAW files. A threshold shift is the vacuum step of a blank, which is the same stack with a layer of HfO₂, less this stack's.", "check_against_measurements": "This method missed its check: for six elements, differences between mean shifts were 0.32 V off, where 0.25 was allowed and predicting no change gives 0.44. That supports a large change's direction, and not its size. The other quantities are unchecked. No measured shift was compared for Po.", "limits": "There is no silicon channel, gate metal or fixed charge, and the layer was put at the interface by hand. The potentials have no explicit long-range electrostatics. PET-MAD's energies favour large dipoles more than r²SCAN's do, so it probably exaggerates differences between layers. The slab's free faces can set its gap. The melt's height is fixed by an assumed volume for each oxide, which the added thickness mostly repeats.", "note": "This is one small glass. Its step scatters from glass to glass by 0.6 to 1.2 V, depending on the layer, so only the mean of many is a prediction. A state's shares are as the DFT code divides it among the atoms, and another division would give other shares.", "zero_of_the_shifts": "The blank only adds HfO₂ to HfO₂, which should shift nothing, yet its vacuum step lies 0.26 ± 0.05 V from that of the stack with no layer, for an unknown cause. So the zero of these shifts is unsure by about that much, and those from the blank were mostly more negative than the measured ones.", "threshold_shift_of_all_cells_V": {"mean": -0.785, "standard_error": 0.059, "cells": 126, "mean_from_the_stack_with_no_layer": -0.517}, "r2SCAN": {"vacuum_step_hafnia_less_silica_eV": 0.37, "slab_gap_eV": 1.918, "highest_filled_state_shares": {"O": 0.95, "Si": 0.0, "Hf": 0.05, "Po": 0.0}, "lowest_empty_state_shares": {"O": 0.48, "Si": 0.02, "Hf": 0.02, "Po": 0.47}, "threshold_shift_V": -1.963, "largest_force_left_eV_per_angstrom": 0.086, "dopants": {"Po": {"effective_coordination_number": 3.73, "oxygen_bond_angstrom": 2.093, "share_of_its_oxygens_on_Si": 0.56, "share_of_its_oxygens_on_Hf": 0.44}}, "Si_O_Si_bridges": 38, "oxygens_on_one_Si": 20, "O_O_bonds": 0}, "structure_from_the_learned_potentials": {"cell_angstrom": [10.5, 10.5, 29.0], "elements": "O O O Si O Si O Si O O O Si Si O Si O Si O O Si O O O Si Si O O O Si Si O Si O Si O Si O Si O Si O O Si O Si O O O O Si O O O O O O O O O O Si O Si O Si O O O O O Si O O O O O Hf O Hf Hf Hf Hf O O O O Hf O O Hf O O Hf O O Hf O O Hf O O O Hf O O O O Hf O Hf Hf O O O Hf O Hf O Hf O Hf O O Hf O O O O O O O O O O Hf Hf O Hf O Hf O O Hf O O O O O O Po Po Po O Po O O Po O O O Po Po Po O O O O O", "tags": "000101100101110000010110110111000110101010011011010010101100001101010001111121112211212122222212221121112121221222111212111222212112112122122112111111111111111111111111", "positions_angstrom": [[5.747, 2.725, 7.378], [1.735, 3.892, 5.41], [0.318, 4.396, 7.556], [6.215, 3.113, 8.856], [6.294, 5.914, 7.238], [5.217, 3.982, 11.492], [3.636, 4.15, 11.751], [0.259, 4.372, 5.929], [9.318, 0.576, 5.148], [1.227, 4.069, 12.575], [5.131, 6.697, 5.143], [9.666, 7.233, 10.699], [0.953, 5.174, 8.927], [3.645, 1.403, 16.083], [8.843, 1.992, 5.808], [10.344, 5.91, 5.526], [7.461, 5.685, 8.34], [9.013, 8.357, 5.788], [1.593, 8.544, 7.512], [6.675, 6.882, 16.254], [6.5, 4.325, 5.187], [6.86, 9.803, 9.42], [0.068, 0.172, 13.43], [5.953, 2.95, 5.789], [2.781, 7.769, 8.42], [10.34, 6.027, 9.838], [3.918, 0.04, 8.375], [1.079, 9.108, 17.28], [1.556, 8.396, 15.888], [5.462, 0.192, 9.437], [9.634, 3.344, 5.318], [9.035, 6.769, 5.99], [1.346, 0.962, 8.18], [9.92, 1.098, 14.677], [1.581, 4.035, 9.925], [6.416, 5.857, 5.609], [9.117, 8.434, 9.757], [2.049, 9.017, 6.029], [4.697, 0.509, 13.604], [10.226, 0.905, 8.211], [6.947, 6.484, 9.652], [4.352, 7.884, 7.481], [3.193, 3.701, 6.138], [2.123, 6.266, 8.559], [6.821, 6.581, 11.264], [0.735, 9.336, 5.172], [2.996, 8.31, 9.906], [7.302, 8.044, 15.28], [9.304, 1.963, 7.377], [2.184, 3.496, 11.373], [8.743, 6.346, 7.563], [9.842, 10.011, 7.484], [6.139, 5.27, 11.912], [4.4, 3.028, 5.225], [6.197, 1.628, 9.489], [3.531, 5.275, 6.619], [5.26, 3.926, 9.857], [5.872, 2.75, 12.282], [7.236, 1.981, 5.473], [2.794, 10.474, 6.137], [9.833, 9.723, 5.884], [7.792, 6.409, 5.035], [8.407, 9.876, 10.122], [2.33, 1.879, 11.432], [3.943, 6.858, 6.245], [9.449, 0.604, 9.641], [7.516, 4.09, 8.658], [0.142, 7.919, 11.852], [2.828, 7.73, 5.432], [3.059, 2.506, 7.26], [2.815, 0.906, 7.49], [8.307, 9.956, 11.742], [0.027, 4.049, 18.734], [7.644, 5.565, 16.438], [0.455, 8.104, 14.732], [6.96, 2.745, 18.175], [0.428, 5.608, 23.535], [8.95, 2.94, 20.346], [7.847, 1.237, 19.702], [4.002, 2.937, 19.473], [2.179, 8.272, 22.43], [7.427, 5.608, 23.535], [1.912, 4.964, 17.653], [2.585, 9.689, 15.485], [7.428, 6.86, 21.951], [6.79, 0.226, 18.22], [9.177, 8.271, 22.433], [9.447, 0.156, 20.129], [7.426, 4.136, 22.147], [5.674, 3.021, 22.437], [0.426, 9.387, 22.147], [9.176, 4.46, 23.962], [7.429, 0.356, 23.541], [7.425, 1.61, 21.959], [9.16, 3.5, 16.565], [0.427, 0.355, 23.541], [5.682, 9.709, 23.963], [2.177, 4.458, 23.965], [3.935, 7.966, 19.571], [9.078, 10.433, 15.471], [7.43, 9.389, 22.144], [3.785, 9.19, 18.11], [8.471, 3.953, 18.529], [4.218, 1.232, 18.553], [5.672, 1.652, 23.914], [4.478, 3.709, 17.609], [2.175, 6.9, 23.903], [0.1, 8.974, 19.251], [5.677, 6.903, 23.905], [3.926, 5.608, 23.533], [3.723, 5.426, 16.815], [3.924, 4.135, 22.145], [9.175, 9.707, 23.965], [9.179, 1.65, 23.914], [0.37, 1.816, 19.645], [9.22, 8.067, 20.432], [5.638, 1.747, 17.074], [2.174, 1.648, 23.916], [7.65, 9.563, 16.738], [5.674, 4.462, 23.959], [0.793, 3.509, 16.709], [7.766, 5.611, 19.27], [6.593, 7.756, 17.635], [2.175, 3.018, 22.44], [0.427, 6.86, 21.95], [3.927, 6.861, 21.95], [2.18, 9.706, 23.96], [10.476, 4.825, 15.047], [9.18, 6.901, 23.907], [6.412, 2.893, 15.212], [2.029, 8.095, 20.221], [0.427, 1.608, 21.958], [3.591, 6.527, 13.077], [3.846, 6.241, 18.673], [9.175, 3.02, 22.439], [2.599, 0.196, 17.625], [3.924, 1.609, 21.958], [5.68, 8.272, 22.431], [2.131, 3.001, 20.291], [3.929, 0.355, 23.541], [3.932, 9.388, 22.147], [2.524, 4.334, 15.328], [7.574, 7.501, 19.516], [0.427, 4.135, 22.148], [2.902, 9.378, 12.696], [1.429, 0.093, 19.346], [0.692, 1.813, 15.365], [0.152, 6.907, 18.597], [6.344, 0.372, 15.73], [2.808, 0.902, 14.286], [1.255, 5.624, 19.548], [1.613, 5.605, 13.968], [9.329, 1.762, 18.306], [8.371, 4.271, 14.895], [8.886, 2.226, 14.094], [5.217, 6.375, 15.769], [4.605, 8.133, 13.416], [5.681, 2.898, 20.372], [2.448, 7.045, 15.919], [8.864, 8.819, 18.117], [9.479, 8.906, 13.339], [2.613, 10.193, 10.823], [6.566, 1.4, 13.774], [5.985, 7.855, 11.856], [4.65, 10.41, 10.815], [5.811, 8.192, 20.277], [8.418, 6.695, 11.681], [1.576, 2.065, 17.84]]}, "structure_after_r2SCAN": {"cell_angstrom": [10.5, 10.5, 29.0], "elements": "O O O Si O Si O Si O O O Si Si O Si O Si O O Si O O O Si Si O O O Si Si O Si O Si O Si O Si O Si O O Si O Si O O O O Si O O O O O O O O O O Si O Si O Si O O O O O Si O O O O O Hf O Hf Hf Hf Hf O O O O Hf O O Hf O O Hf O O Hf O O Hf O O O Hf O O O O Hf O Hf Hf O O O Hf O Hf O Hf O Hf O O Hf O O O O O O O O O O Hf Hf O Hf O Hf O O Hf O O O O O O Po Po Po O Po O O Po O O O Po Po Po O O O O O", "tags": "000101100101110000010110110111000110101010011011010010101100001101010001111121112211212122222212221121112121221222111212111222212112112122122112111111111111111111111111", "positions_angstrom": [[5.747, 2.725, 7.378], [1.735, 3.892, 5.41], [0.318, 4.396, 7.556], [6.182, 3.151, 8.85], [6.294, 5.914, 7.238], [5.228, 4.067, 11.378], [3.658, 4.067, 11.735], [0.259, 4.372, 5.929], [9.318, 0.576, 5.148], [1.201, 4.124, 12.383], [5.131, 6.697, 5.143], [9.656, 7.284, 10.632], [0.957, 5.204, 8.887], [3.533, 1.688, 15.725], [8.843, 1.992, 5.808], [10.344, 5.91, 5.526], [7.461, 5.685, 8.34], [9.013, 8.357, 5.788], [1.593, 8.544, 7.512], [6.654, 7.117, 15.781], [6.5, 4.325, 5.187], [6.848, 9.872, 9.25], [0.03, 0.304, 13.112], [5.953, 2.95, 5.789], [2.791, 7.768, 8.406], [10.349, 6.056, 9.8], [3.918, 0.04, 8.375], [1.02, 9.323, 16.962], [1.539, 8.633, 15.59], [5.432, 0.208, 9.388], [9.634, 3.344, 5.318], [9.035, 6.769, 5.99], [1.346, 0.962, 8.18], [9.83, 1.326, 14.243], [1.65, 4.061, 9.808], [6.416, 5.857, 5.609], [9.038, 8.452, 9.685], [2.049, 9.017, 6.029], [4.551, 0.998, 13.206], [10.226, 0.905, 8.211], [6.946, 6.516, 9.627], [4.352, 7.884, 7.481], [3.193, 3.701, 6.138], [2.124, 6.278, 8.506], [6.82, 6.658, 11.239], [0.735, 9.336, 5.172], [2.985, 8.295, 9.891], [7.276, 8.287, 14.818], [9.304, 1.963, 7.377], [2.195, 3.495, 11.249], [8.743, 6.346, 7.563], [9.842, 10.011, 7.484], [6.073, 5.376, 11.866], [4.4, 3.028, 5.225], [6.083, 1.682, 9.512], [3.531, 5.275, 6.619], [5.2, 4.064, 9.736], [6.116, 2.881, 11.975], [7.236, 1.981, 5.473], [2.794, 10.474, 6.137], [9.833, 9.723, 5.884], [7.792, 6.409, 5.035], [8.349, 9.911, 10.029], [2.27, 1.883, 11.279], [3.943, 6.858, 6.245], [9.448, 0.617, 9.626], [7.516, 4.09, 8.658], [0.122, 8.022, 11.725], [2.828, 7.73, 5.432], [3.059, 2.506, 7.26], [2.815, 0.906, 7.49], [8.166, 10.029, 11.627], [-0.109, 4.355, 18.252], [7.509, 5.752, 15.923], [0.383, 8.277, 14.514], [6.857, 2.947, 17.764], [0.28, 5.927, 23.053], [8.809, 3.225, 19.87], [7.734, 1.478, 19.315], [3.846, 3.251, 19.074], [2.031, 8.592, 21.949], [7.279, 5.928, 23.053], [1.87, 5.242, 17.32], [2.489, 9.965, 15.192], [7.281, 7.18, 21.47], [6.653, 0.445, 17.864], [9.03, 8.591, 21.952], [9.327, 0.414, 19.726], [7.278, 4.456, 21.666], [5.527, 3.34, 21.955], [0.279, 9.706, 21.666], [9.028, 4.78, 23.481], [7.281, 0.675, 23.059], [7.278, 1.929, 21.478], [9.046, 3.679, 16.108], [0.28, 0.674, 23.06], [5.534, 10.028, 23.481], [2.03, 4.778, 23.483], [3.814, 8.198, 19.178], [8.872, 10.687, 14.983], [7.282, 9.709, 21.662], [3.706, 9.451, 17.732], [8.342, 4.179, 18.066], [4.101, 1.515, 18.195], [5.524, 1.972, 23.432], [4.409, 3.944, 17.159], [2.028, 7.22, 23.421], [-0.005, 9.253, 18.86], [5.529, 7.223, 23.423], [3.778, 5.928, 23.051], [3.639, 5.669, 16.462], [3.776, 4.454, 21.663], [9.028, 10.026, 23.484], [9.031, 1.97, 23.432], [0.241, 2.089, 19.23], [9.085, 8.314, 19.961], [5.5, 1.979, 16.718], [2.027, 1.968, 23.434], [7.5, 9.806, 16.408], [5.527, 4.782, 23.477], [0.703, 3.78, 16.334], [7.658, 5.852, 18.784], [6.526, 7.972, 17.164], [2.027, 3.337, 21.958], [0.279, 7.179, 21.468], [3.78, 7.18, 21.468], [2.032, 10.026, 23.479], [10.323, 5.126, 14.639], [9.032, 7.221, 23.425], [6.423, 3.04, 14.824], [1.87, 8.321, 19.74], [0.279, 1.928, 21.476], [3.526, 6.598, 12.782], [3.905, 6.507, 18.229], [9.028, 3.34, 21.957], [2.517, 0.46, 17.291], [3.776, 1.929, 21.476], [5.532, 8.592, 21.949], [1.951, 3.358, 19.831], [3.782, 0.675, 23.059], [3.784, 9.708, 21.665], [2.404, 4.565, 14.972], [7.434, 7.712, 19.134], [0.28, 4.454, 21.666], [2.849, 9.503, 12.626], [1.33, 0.382, 18.966], [0.559, 2.054, 14.986], [-0.003, 7.171, 18.145], [6.112, 0.521, 15.381], [2.7, 1.144, 13.98], [1.027, 5.926, 19.191], [1.501, 5.773, 13.602], [9.236, 1.99, 17.879], [8.258, 4.39, 14.436], [8.834, 2.433, 13.574], [5.162, 6.7, 15.196], [4.564, 8.081, 13.403], [5.534, 3.284, 19.898], [2.512, 7.336, 15.517], [8.803, 9.131, 17.657], [9.417, 9.056, 13.21], [2.632, 10.165, 10.767], [6.506, 1.466, 13.468], [6.02, 7.914, 11.89], [4.663, 10.33, 10.758], [5.685, 8.487, 19.807], [8.428, 6.718, 11.634], [1.487, 2.354, 17.427]]}, "run_times": ["melt and quench of 2 cells with the learned potential PET-MAD, 64 runs (168 atoms): 2,073 to 5,626 s each on 4 vCPUs (AMD EPYC, Intel Xeon).", "r²SCAN relaxation, 128 runs (168 atoms): 518 to 2,267 s each on 16 vCPUs (AMD EPYC, Intel Xeon).", "HSE06 single point, 4 runs (168 atoms): 678 to 897 s each on 16 vCPUs (AMD EPYC)."]}